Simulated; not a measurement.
{"fragment": "CH3CH2O", "formula": "C2H5O", "covered_by": "PF3*, 3 in the cell, or 3.0 a nm²", "face": "Rh(111)", "about": "Part of a network of reactions for the thermal atomic layer deposition of Rh on itself. The slab was cut from the crystal at rev-vdW-DF2's lattice (a = 3.811 Å), and is 6.6 Å thick, with its lowest 50% of atoms held. In rev-vdW-DF2's tests of this slab with Cl, CO and an adatom, a finer k-mesh than the energies' moved an energy of adsorption by up to 0.01 eV (0.6%), a wider cell (where the site was the same) by 0.04 eV (2.1%), and more held layers by 0.06 eV (3.0%), where the percentages are of those energies' mean size. The clean slab has no moment in rev-vdW-DF2, but r²SCAN+rVV10 has a magnetic state that is 3 meV an atom lower, which isn't used.", "method": "Plane-wave PAW DFT in our DFT code. rev-vdW-DF2 made the structures and vibrations, from starts that learned potentials proposed, and r²SCAN+rVV10, optB88-vdW and RPBE are single points on those structures. optB88-vdW is close kin to rev-vdW-DF2, so their agreement shows little. RPBE has no dispersion, so it binds large fragments too weakly, to the slab and to each other. A star marks what is adsorbed. Energies are electronic, with no zero-point energy unless they say so. PET-MAD ran with D3 dispersion. The slab is Rh64, with its lowest 32 atoms held, in a cell of 1.01 nm² by 25 Å, with a dipole correction. Its k-mesh is 2×2 shifted for structures and 3×3 shifted for energies, which are extrapolated from a Gaussian smearing of 0.2 eV. Each energy had a search for lower electronic states. rev-vdW-DF2's also tested for a magnet, and the other methods have spin only where it found one. In a bond or a structure the slab's atoms are marked (s) and the layer's (l), and z is from the slab's highest atom under the layer alone. Atoms count as bonded within 1.22 times the sum of their covalent radii plus 0.1 Å, and hollows of different stacking aren't told apart. Wavenumbers are with the slab held still, so by the reduced mass the stretch of a bond to one of its atoms is too low, by up to about half where that atom is much the lighter. The layer is held still too, so the stretch of a heavy atom's bond to one of its light atoms can be several times too low. The layer's copies are spectators, and whatever the equation names is added to them. Every structure has that same count, which stay whole on the slab but are arranged anew, and its energy is taken against the layer alone, as its own search arranged it, which needn't be the lowest way. What is added can squeeze the spectators into the rest of a small cell, which can cost more than on a wide face at this coverage. Only a metal atom that is added, bare or in a complex, may bond to spectators, and not if one of its ligands is their like. Any other bond to one counts as another species, and so as another step. Whether such a layer would form, or last at a process's temperature, isn't tested here.", "the_layer_alone_in_rev-vdW-DF2": {"copies_by_their_bonds": {"P to 1 Rh": 3}}, "known_errors": ["Against 9 binding energies of H, O and small molecules on Ru, Rh and Ir, derived from measurements, the mean absolute error was 0.33 eV (29% of the mean size) in rev-vdW-DF2, 0.49 (43%) in r²SCAN+rVV10, 0.33 (29%) in optB88-vdW and 0.29 (25%) in RPBE. In rev-vdW-DF2, all of them were too strong. RPBE's error is mostly that of NH₃ and two alkanes, which it binds too weakly or not at all. In rev-vdW-DF2, 7 differences between them of over 0.2 eV (0.61 on average) were 25% off, and 100% had the right sign. So rev-vdW-DF2 missed our pass mark (0.2 eV and 25%, with differences under 50% off and 85% right in sign). Trends between faces are barely tested. No measured case had a halogen, a precursor or a large ligand, or was on Mo or a compound.", "That check is of clean faces. Among spectators only two values were checked, water's binding among O on Ru and CO's barrier to burning among O on Rh (with 0.44 of a layer, against the measured 0.5), and the mean absolute error was 0.18 eV (20% of the mean size) in rev-vdW-DF2, 0.33 (37%) in r²SCAN+rVV10, 0.18 (21%) in optB88-vdW and 0.27 (30%) in RPBE. These are too few for a pass.", "A lower arrangement may exist. A fragment that is no step's reactant has seldom had such a start.", "Of 161 random states and tops on covered faces, a search twice as long from another seed found one lower by over 0.1 eV for 29 (18%), by 1.12 eV at most, and only a higher one for 25. It found one for 1 of the 2 that had none.", "In 14 random cases with no spin in the narrower cells, VASP's r²SCAN+rVV10 gave the saddles' heights over their two ends within 0.008 eV of this program's on average (1.0% of their mean size), and 0.04 eV at worst."], "search": "The learned potential PET-MAD relaxed 72 starts, and then 32 changes to the lowest. Some were set aside, as it broke up (2 starts); it bonded to a spectator (1 start). Another learned potential relaxed the lowest again. DFT relaxed 5 of the proposed structures.", "reaction": "2 CH4(g) + H2O(g) → CH3CH2O* + 2.5 H2(g)", "its_energy_eV": {"covered": {"rev-vdW-DF2": 1.11, "r²SCAN+rVV10": 1.12, "optB88-vdW": 0.97, "RPBE": 2.4, "range": "1.43 eV, 102% of their mean size (0.15 eV without RPBE)", "signs": "agree"}, "clean": {"rev-vdW-DF2": 1.19, "r²SCAN+rVV10": 1.19, "optB88-vdW": 1.1, "RPBE": 2.33}}, "rise_from_the_clean_face_eV": {"rev-vdW-DF2": -0.08, "r²SCAN+rVV10": -0.07, "optB88-vdW": -0.13, "RPBE": 0.07, "range": "0.20 eV, of values near zero (0.06 eV without RPBE)", "signs": "differ, but only by RPBE's"}, "in_rev-vdW-DF2": {"bonded": "O to 3 Rh", "bonded_on_the_clean_face": "O to 3 Rh", "bonds_to_the_slab_Å": {"O8–Rh(s)": [2.11, 2.12, 2.17]}, "own_bonds_Å": {"C1–H2": 1.1, "C1–H3": 1.1, "C1–H4": 1.1, "C1–C5": 1.51, "C5–H6": 1.1, "C5–H7": 1.1, "C5–O8": 1.45}, "bader_charge_e": -0.36, "bader_charges_e": {"C1": 0.02, "H2": 0.02, "H3": 0.01, "H4": 0.02, "C5": 0.45, "H6": 0.03, "H7": 0.04, "O8": -0.95}, "work_function_eV": {"the_layer_alone": 5.61, "with_it": 5.13}, "wavenumbers_cm-1": "67 87 133 192 222 284 331 488 793 844 977 1065 1116 1247 1324 1352 1422 1429 1445 2934 2938 2987 3010 3020", "to_the_nearest_spectators_Å": ["H7–F(l) 2.58", "H7–F(l) 2.69", "H4–F(l) 2.76"], "structure_Å": "C1 0.00 0.00 3.24; H2 0.04 0.09 4.33; H3 0.84 0.58 2.81; H4 0.13 -1.06 2.97; C5 -1.33 0.52 2.73; H6 -1.46 1.59 2.95; H7 -2.18 -0.04 3.15; O8 -1.40 0.38 1.29; Rh(s) -1.42 -1.24 -0.15; Rh(s) -2.79 1.12 -0.14; Rh(s) -0.06 1.12 -0.16; F(l) -2.12 -2.62 3.01; F(l) -4.85 -0.11 2.92; F(l) 1.25 -3.59 2.93"}, "run_times": ["a search for a fragment's layers with the learned potential PET-MAD (96 atoms): 1,648 s on 16 vCPUs (AMD EPYC).", "anneals by molecular dynamics, and relaxations with a learned potential, and not DFT (76 atoms): 96 s on one shared H100.", "relaxations with a learned potential, and not DFT, 2 runs (76 to 84 atoms): 1 to 3 s each on one shared H100.", "rev-vdW-DF2 relaxation of a slab in our DFT code, 9 runs (76 to 84 atoms): 60 to 209 s each on 16 vCPUs (AMD EPYC, Intel Xeon).", "rev-vdW-DF2 single point on a slab in our DFT code, with a search for lower electronic states, 4 runs (76 to 84 atoms): 34 to 346 s each on 16 vCPUs (AMD EPYC).", "a search for a fragment's poses with the learned potential PET-MAD (72 atoms): 486 s on 16 vCPUs (AMD EPYC).", "a search for a fragment's poses among spectators with the learned potential PET-MAD (84 atoms): 281 s on 16 vCPUs (AMD EPYC).", "r²SCAN+rVV10 single point on a slab in our DFT code, with a search for lower electronic states, 2 runs (76 to 84 atoms): 192 to 227 s each on 16 vCPUs (AMD EPYC).", "optB88-vdW single point on a slab in our DFT code, with a search for lower electronic states, 2 runs (76 to 84 atoms): 82 to 151 s each on 16 vCPUs (AMD EPYC, Intel Xeon).", "RPBE single point on a slab in our DFT code, with a search for lower electronic states, 2 runs (76 to 84 atoms): 52 to 60 s each on 16 vCPUs (AMD EPYC).", "rev-vdW-DF2 force constants of an adsorbate by finite differences in our DFT code, 2 runs (84 atoms): 466 to 1,141 s each on 16 vCPUs (AMD EPYC, Intel Xeon)."]}